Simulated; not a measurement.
{"formula": "BP", "space_group": "P6_3mc", "property": "pair of antisites", "of": {"defect": "B and P on each other's sites", "charge": 0}, "method": {"name": "r²SCAN supercell, relaxed in a fixed cell", "program": "dft", "known_error": "It wasn't checked against measurement; in our tests larger cells changed it by up to 0.52 eV, and may change it by more where the two atoms aren't neighbours or leave their sites."}, "notes": ["Two nearby atoms of unlike elements, from among B and P, were exchanged in a supercell of 64 atoms that repeats every 10.0 Å, and all atoms were relaxed in the fixed cell.", "Only the neutral defect was calculated, though in a crystal with a gap a charged one may cost less.", "The remaining notes are on the crystal's structure and ground state.", "A real form can lie above another if it is made at high pressure or temperature. DFT can also misrank two forms, as r²SCAN puts rutile above anatase, and hcp Co above bcc.", "The gap in r²SCAN is typically 20 to 30% too narrow, by our tests."], "structure": {"cell": {"a": 3.191, "c": 5.295}, "sites": [["B", "2b", "1/3", "2/3", 0], ["P", "2b", "1/3", "2/3", 0.3742]], "relaxed_in": "r²SCAN", "starting_structure": "a calculated one from the Materials Project"}, "values": {"energy_to_exchange_two_nearby_atoms_eV": 2.55}, "ground_state": {"method": "r²SCAN", "program": "dft", "energy_above_hull_meV_per_atom": 14, "magnetic_order": "none"}, "notes_on_the_results": {"notes": ["The cheapest pair is B–P (1.96 Å), whose exchange takes 2.55 eV.", "The mean distance to the atoms that were nearest to each site goes from 1.96 to 2.12 Å with P on B's site (3 P and 1 B, which end at 1.91 to 2.20 Å) and from 1.96 to 1.83 Å with B on P's site (1 P and 3 B).", "The crystal's gap in r²SCAN is 1.20 eV, and the swap leaves no level deep in it, and no free electrons or holes.", "A learned potential (PET-OMat) gave DFT its first guesses, and found no other low minimum by pushing the atoms around this pair, leaving aside any in which it goes back. Also relaxed: B–P (1.98 Å), 0.05 eV higher. The relaxation kept any symmetry that the pair has, which may be all that stops its atoms from going back.", "The remaining notes are on the crystal's structure and ground state.", "The crystal lies 14 meV per atom above another structure of this formula, a measured one (COD 9008835) in space group F-43m."]}, "run_times": {"this_property": ["The learned potential PET-OMat, relaxations of a supercell with an antisite pair (64 atoms, 2 defect positions): 26 s on 16 vCPUs (AMD EPYC).", "r²SCAN relaxation in a fixed cell, 3 runs (64 atoms, 2×2×2 k-mesh, 4 steps): 14 to 19 s each on 16 vCPUs (Intel Xeon), summing to 49 s.", "r²SCAN single point, 6 runs (64 atoms): from 12 s (2×2×2 k-mesh, spin-polarised) to 28 s (3×3×3 k-mesh) on 16 vCPUs, summing to 1.8 min.", "r²SCAN single point, 2 runs (4 atoms): 3 s (128 k-points) and 7 s (432 k-points) on 4 vCPUs (Intel Xeon).", "Together these used 49 vCPU-minutes.", "Its runs, timed or not, include those on the perfect crystal."]}}